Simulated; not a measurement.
{"formula": "Ba2CrO5", "space_group": "C2/m", "property": "surface energy and band edges", "of": {"face": "(1 0 0)", "termination": "O, with Cr at 1.50 Å beneath it as cut"}, "method": {"name": "r²SCAN on a slab, with HSE06 for the band edges that are marked so", "program": "dft", "known_error": "In our tests on ten faces, ionisation energies were on average 0.4 eV off in HSE06 and 0.8 in r²SCAN, and up to 1.1 and 1.7 too low (MgO), and seven faces' affinities 0.3 and 0.4 eV off on average, and up to 0.9 and 1.2; the surface energy is untested."}, "notes": ["The cut isn't flat, but goes round some atoms.", "The cut breaks 22.3 Ba–O (2.71 to 3.34 Å) bonds per nm², for the two new faces together.", "The slab is bare and stoichiometric. A learned potential (PET-OMat) chose its cut and starting positions, from which r²SCAN relaxed it, with its middle held. A reconstruction may have been missed.", "The remaining notes are on the crystal's structure and ground state.", "The gap in r²SCAN is typically 20 to 30% too narrow, by our tests."], "caution": "Some of these results are doubtful; see the notes after them.", "values": {"surface_energy_J_per_m2": 0.47, "ionisation_energy_eV": 5.76, "electron_affinity_eV": 4.43, "ionisation_energy_hse06_eV": 6.4, "electron_affinity_hse06_eV": 4.05, "gap_at_face_eV": 1.33, "tensile_surface_stress_averaged_over_directions_N_per_m": -0.3, "outer_atoms_move_out_from_slab_middle_A": {"O": -0.15}}, "structure": {"cell": {"a": 14.453, "b": 5.946, "c": 7.532, "beta": 116.21}, "sites": [["Ba", "4i", 0.0142, 0, 0.2659], ["Ba", "4i", 0.3477, 0, 0.8836], ["Cr", "4i", 0.3315, 0, 0.3524], ["O", "4g", 0, 0.2473, 0], ["O", "4i", 0.2156, 0, 0.3413], ["O", "4i", 0.4156, 0, 0.5848], ["O", "8j", 0.1552, 0.2732, 0.7614]], "relaxed_in": "r²SCAN", "starting_structure": "a calculated one from the Open Quantum Materials Database", "slab": {"atoms": 48, "thickness_A": 19.4, "surface_cell": {"a": 5.95, "b": 7.53, "gamma": 90.0}}}, "ground_state": {"method": "r²SCAN", "program": "dft", "energy_above_hull_meV_per_atom": 8, "magnetic_order": "none"}, "notes_on_the_results": {"notes": ["Relaxing moves O atoms by up to 1.6 Å, so the values are of a face that has rearranged, and may no longer end as it was cut."]}, "run_times": {"this_property": ["The learned potential PET-OMat, first guess at the structure, which DFT may not use (16 atoms): 20 s on 4 vCPUs (AMD EPYC).", "The learned potential PET-OMat, screening and relaxations of candidate slabs, 3 runs (at most 128 atoms): from 1.8 min (1 face) to 18 min (13 faces) on 16 vCPUs (AMD EPYC), summing to 24 min.", "r²SCAN relaxation in a fixed cell, 6 runs (9 k-points, cell with vacuum): from 17 s (32 atoms, 5 steps) to 30 s (48 atoms, 8 steps) on 16 vCPUs (AMD EPYC), summing to 2.5 min.", "r²SCAN single point, 6 runs (cell with vacuum): from 15 s (32 atoms, 12 k-points) to 26 s (48 atoms, 16 k-points) on 16 vCPUs, summing to 1.8 min.", "r²SCAN single point, 6 runs: from 10 s (16 atoms, 48 k-points) to 33 s (32 atoms, 9 k-points, cell with vacuum) on 4 vCPUs (AMD EPYC), summing to 2.2 min.", "r²SCAN single point with band energies, 3 runs (48 atoms, cell with vacuum): from 30 s (12 k-points, bands at 22 k-points) to 54 s (16 k-points, bands at 26 k-points) on 16 vCPUs (AMD EPYC), summing to 2.1 min.", "r²SCAN single point with band energies, 2 runs (16 atoms, bands at 1 k-point): 9 s (30 k-points) and 12 s (48 k-points) on 4 vCPUs (AMD EPYC).", "HSE06 single point with band energies (16 atoms, 48 k-points, bands at 5 k-points): 19 s on 16 vCPUs (AMD EPYC).", "HSE06 single point, 3 runs (32 atoms, cell with vacuum): from 36 s (6 k-points) to 50 s (9 k-points) on 16 vCPUs (AMD EPYC), summing to 2.2 min.", "Together these used 9.1 vCPU-hours.", "These runs were for 3 cuts of its faces together."]}}